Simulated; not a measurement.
{"formula": "Rb5AuCl4", "space_group": "I4/mmm", "property": "spin–orbit splittings at the band edges", "method": {"name": "r²SCAN with spin–orbit coupling", "program": "dft", "known_error": "In our tests on 11 semiconductors with no atom heavier than tellurium, r²SCAN's split-off energies were typically 5% under the measured ones (in Carrier and Wei, arXiv:cond-mat/0403409), while its gaps are usually too narrow, and its spin splittings have had only one test against measurement (Sakano et al., arXiv:1205.3005)."}, "notes": ["The bands, and so the gap, were made self-consistent with spin–orbit coupling, with no atom moved.", "The crystal has an inversion, which with time reversal keeps every level twofold, so no band's spins are split.", "Coordinates of k are in the reciprocal axes of the conventional cell.", "The remaining notes are on the crystal's structure and ground state.", "In our tests on compounds of Rh, Ir, Pd, Pt or Au with oxygen or a halogen, the gap in r²SCAN+rVV10 was typically 30 to 50% narrower than HSE06's, which may itself be too wide."], "structure": {"cell": {"a": 4.672, "c": 33.035}, "sites": [["Rb", "2a", 0, 0, 0], ["Rb", "4e", 0, 0, 0.2001], ["Rb", "4e", 0, 0, 0.3974], ["Au", "2b", 0, 0, 0.5], ["Cl", "4e", 0, 0, 0.1007], ["Cl", "4e", 0, 0, 0.299]], "relaxed_in": "r²SCAN+rVV10", "starting_structure": "a calculated one from the Alexandria database"}, "values": {"r²SCAN_gap_without_the_coupling_eV": 3.16, "r²SCAN_gap_with_the_coupling_eV": 3.06, "valence_top_at": "zone-boundary point k = (0.5, 0, 0.5)", "conduction_bottom_at": "zone-boundary point k = (0.5, 0, 0.5)", "valence_spin_splitting_meV": 0, "valence_spin_splitting_coefficient_α_eV_Å": 0, "conduction_spin_splitting_meV": 0, "conduction_spin_splitting_coefficient_α_eV_Å": 0}, "ground_state": {"method": "r²SCAN+rVV10", "program": "dft", "energy_above_hull_meV_per_atom": 33, "magnetic_order": "none"}, "notes_on_the_results": {"notes": ["Without the coupling, neither edge is a threefold level that lies clear of the other bands, so no split-off energy is given."]}, "run_times": {"this_property": ["r²SCAN single point, 2 runs (10 atoms): 8 s (25 k-points) and 19 s (128 k-points) on 4 vCPUs (Intel Xeon).", "r²SCAN single point with band energies, 3 runs (10 atoms, 25 k-points): from 14 s (bands at 33 k-points) to 21 s (bands at 24 k-points) on 4 vCPUs (Intel Xeon), summing to 52 s.", "r²SCAN+SOC single point with band energies (10 atoms, 25 k-points, with a search for the band edges over many further k-points): 10 s on 16 vCPUs (Intel Xeon).", "Together these used 7.9 vCPU-minutes."]}}